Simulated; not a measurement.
{"formula": "CsVO2(SO4)", "space_group": "Pbcm", "property": "band gap", "method": {"name": "HSE06, without phonons or spin–orbit coupling, but for the values that name the coupling", "program": "dft", "known_error": "In our tests on 25 oxides of early transition metals to which it gave 2 to 4 eV, HSE06 missed the measured gap, mostly an edge of absorption, by 0.4 eV on average, and was usually too wide."}, "notes": ["Coordinates of k are in the reciprocal axes of the conventional cell.", "The remaining notes are on the crystal's structure and ground state.", "A measured crystal that otherwise matches it is reported with a distortion to a lower symmetry, which the calculated one lacks."], "structure": {"cell": {"a": 5.128, "b": 17.496, "c": 6.567}, "sites": [["Cs", "4d", 0.0369, 0.0892, 0.25], ["V", "4c", 0.5524, 0.25, 0], ["S", "4d", 0.4343, 0.9044, 0.25], ["O", "4c", 0.8606, 0.25, 0], ["O", "4d", 0.1533, 0.9128, 0.25], ["O", "4d", 0.421, 0.475, 0.25], ["O", "4d", 0.4325, 0.2279, 0.25], ["O", "8e", 0.4827, 0.1424, 0.5646]], "relaxed_in": "r²SCAN", "starting_structure": "a measured one from the Crystallography Open Database"}, "values": {"band_gap_eV": 3.34, "gap_type": "direct", "valence_top_at": "zone-boundary point k = (0.5, 0, 0)", "conduction_bottom_at": "zone-boundary point k = (0.5, 0, 0)", "least_direct_gap_eV": 3.34, "band_gap_with_spin_orbit_eV": 3.34}, "ground_state": {"method": "r²SCAN", "program": "dft", "energy_above_hull_meV_per_atom": 0, "band_gap_eV": 2.11, "magnetic_order": "none"}, "notes_on_the_results": {"notes": ["Spin–orbit coupling doesn't change the gap in r²SCAN on this structure, and so is taken not to change HSE06's.", "The remaining notes are on the crystal's structure and ground state.", "The crystal's relaxation began in space group Pbca with 72 atoms in the primitive cell, and ended within 0.03 Å of the higher symmetry of space group Pbcm."]}, "run_times": {"this_property": ["HSE06 single point with band energies (36 atoms, 18 k-points, bands at 6 k-points): 23 s on 32 vCPUs (AMD EPYC).", "r²SCAN+SOC single point with band energies (36 atoms, 18 k-points, with a search for the band edges over many further k-points): 19 s on 16 vCPUs (AMD EPYC).", "Together these used 17 vCPU-minutes.", "Of these, the runs added for a study of the band edges with spin–orbit coupling (methods run: r²SCAN+SOC) used 5.1 vCPU-minutes.", "A calculation may also rest on runs that weren't added for it."]}}